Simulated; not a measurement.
{"formula": "LiCeP4O12", "space_group": "C2/c", "property": "electronic permittivity and Born charges", "method": {"name": "HSE06 perturbation theory, with the ions held, on the structure from r²SCAN+U (U = 1 eV on Ce), in its magnetic order", "program": "dft", "known_error": "In our tests of HSE06 on 15 magnetic insulators, beside four in which it gave no value or didn't finish, the electronic permittivity was typically 6% from the measured one, and no crystal's mean error was much over 10%, except in two compounds of Eu, whose values were 20 and 51% too high."}, "notes": ["The indices and the reflectance, at normal incidence, hold well below the gap and above the vibrations, and the polarisability is by Clausius and Mossotti's relation. A single permittivity is a mean over directions, and the single index and the reflectance follow from the mean electronic permittivity. The principal indices are listed lowest first, and the birefringence is their spread.", "Tensors have x along a and y in the plane of a and b, and a Born tensor is that of the atom at its site's listed position, with a row for each direction of the field. An element's sites are numbered in the structure's order.", "The structure's stability wasn't tested in HSE06.", "The remaining notes are on the crystal's structure and ground state.", "In our tests on UO₂, CeO₂ and CeF₃, the gap in r²SCAN+U was about 1 to 3 eV too narrow (against the measured gaps in Chen and Kaltsoyannis, J. Phys. Chem. C 126, 11426, 2022; Lukens et al., Chemical Science, 2023; and Itoh et al., Journal of Luminescence, 2009).", "r²SCAN+U can choose the wrong magnetic order, or give one to a crystal that really has none."], "caution": "The crystal's structure or ground state is in some doubt; see the notes after the results.", "structure": {"cell": {"a": 16.536, "b": 7.1, "c": 9.868, "beta": 126.42}, "sites": [["Li", "4e", 0, 0.1999, 0.25], ["Ce", "4e", 0, 0.6977, 0.25], ["P", "8f", 0.1386, 0.0614, 0.1647], ["P", "8f", 0.1495, 0.3363, 0.5965], ["O", "8f", 0.0653, 0.009, 0.201], ["O", "8f", 0.0752, 0.3953, 0.4175], ["O", "8f", 0.1148, 0.2237, 0.0514], ["O", "8f", 0.1307, 0.3821, 0.7227], ["O", "8f", 0.1615, 0.1129, 0.5906], ["O", "8f", 0.2433, 0.092, 0.3453]], "relaxed_in": "r²SCAN+U (U = 1 eV on Ce)", "starting_structure": "a measured one from the Crystallography Open Database"}, "values": {"electronic_permittivity": 2.56, "refractive_index": 1.6, "principal_refractive_indices": [1.595, 1.597, 1.605], "birefringence": 0.009, "reflectance_below_the_gap": 0.053, "electronic_polarisability_Å3_per_formula_unit": 19.0, "electronic_permittivity_tensor": [[2.56, 0, 0.01], [0, 2.55, 0], [0.01, 0, 2.56]], "born_charges_e": [{"site": "Li", "mean": 1.09, "tensor": [[1.03, 0, -0.08], [0, 1.07, 0], [-0.05, 0, 1.18]]}, {"site": "Ce", "mean": 4.22, "tensor": [[4.36, 0, -0.37], [0, 3.96, 0], [-0.49, 0, 4.36]]}, {"site": "P1", "mean": 3.65, "tensor": [[3.66, 0.23, 0.78], [-0.01, 3.79, 0.4], [0.1, -0.39, 3.51]]}, {"site": "P2", "mean": 3.71, "tensor": [[3.72, 0.22, -0.14], [0.22, 3.83, -0.33], [0.67, 0.01, 3.59]]}, {"site": "O1", "mean": -1.6, "tensor": [[-2.2, -0.45, 0.2], [-0.32, -1.47, 0.05], [0.23, 0.14, -1.11]]}, {"site": "O2", "mean": -1.67, "tensor": [[-1.02, 0.04, -0.09], [0.05, -1.69, 0.63], [-0.19, 0.5, -2.29]]}, {"site": "O3", "mean": -1.64, "tensor": [[-1.04, -0.09, -0.12], [-0.18, -1.7, 0.68], [0.04, 0.75, -2.17]]}, {"site": "O4", "mean": -1.61, "tensor": [[-2.43, -0.07, 0.61], [-0.12, -1.12, -0.01], [0.43, -0.04, -1.28]]}, {"site": "O5", "mean": -1.73, "tensor": [[-1.1, -0.26, 0.08], [-0.39, -3.04, 0.43], [0.09, 0.24, -1.04]]}, {"site": "O6", "mean": -1.79, "tensor": [[-2.28, -0.45, -1.09], [-0.61, -1.12, -0.46], [-1.08, -0.28, -1.97]]}]}, "ground_state": {"method": "r²SCAN+U", "program": "dft", "energy_above_hull_meV_per_atom": 0, "magnetic_order": "ferromagnetic", "kind_of_order_is_decided_in_this_method": false}, "notes_on_the_results": {"notes": ["The remaining notes are on the crystal's structure and ground state.", "The magnetic order is undecided, since the lowest states are too close to rank with confidence."]}, "run_times": {"this_property": ["HSE06 single point (36 atoms, 16 k-points, spin-polarised): 7.8 min on 16 vCPUs (Intel Xeon).", "HSE06 DFPT permittivity and Born charges with their ground state (36 atoms, 16 k-points, spin-polarised): 41 min on 32 vCPUs (Intel Xeon).", "Together these used 24 vCPU-hours."]}}